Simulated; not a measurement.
{"formula": "RaMnF6", "space_group": "R-3m", "property": "effective masses", "method": {"name": "r²SCAN+U without spin–orbit coupling or phonons, as the bare bands' conductivity masses, averaged over each edge's carriers at 300 K", "program": "The DFT code and BoltzTraP2 26.3.1"}, "notes": ["A carrier's mass is the harmonic mean over directions.", "The distance to the next band is the least at one k-point, among the states within 0.1 eV of the edge.", "A density-of-states mass is that of one band with both spins which would hold as many carriers.", "The moments are held in their order, which a real crystal may have lost at 300 K. Another order, even of nearly the same energy, can halve or double a heavy mass.", "These masses can depend strongly on the U, and with the same U two codes differed by a quarter in one of our tests. Real carriers in such a crystal may hop as small polarons, which are left out.", "Coordinates of k are in the reciprocal axes of the conventional cell.", "The remaining notes are on the crystal's structure and ground state.", "Nearly all the compounds of Ra from which the hull is built are copies of like elements' compounds, so a missing competing phase is likelier than usual.", "In our tests on five chlorides and bromides, the gap in r²SCAN with a U was up to 1.5 eV too narrow. We have tested no fluoride, whose gap may be several eV too narrow.", "r²SCAN+U can choose the wrong magnetic order, or give one to a crystal that really has none."], "caution": "Some of these results are doubtful; see the notes after them.", "values": {"electron_mass_mₑ": 3.6, "electron_masses_by_direction_mₑ": {"in the ab plane": 3.4, "along c": 4.2}, "electron_density_of_states_mass_mₑ": 7.6, "effective_density_of_conduction_states_at_300_K_per_cm3": 5.2e+20, "conduction_bottom_at": "zone-boundary point k = (0.5, 0.5, 0)", "distance_to_the_next_conduction_band_of_its_spin_eV": 0.0, "distance_to_the_conduction_bottom_of_the_other_spin_eV": 0.7, "hole_mass_mₑ": 5.2, "hole_masses_by_direction_mₑ": {"in the ab plane": 4.1, "along c": 11}, "hole_density_of_states_mass_mₑ": 6.8, "effective_density_of_valence_states_at_300_K_per_cm3": 4.5e+20, "valence_top_at": "zone-boundary point k = (0.5, 0.5, 0)", "distance_to_the_next_valence_band_of_its_spin_eV": 0.12, "distance_to_the_valence_top_of_the_other_spin_eV": 0.1}, "structure": {"cell": {"a": 7.472, "c": 7.243}, "sites": [["Ra", "3a", 0, 0, 0], ["Mn", "3b", 0, 0, 0.5], ["F", "18h", 0.1125, 0.8875, 0.6491]], "relaxed_in": "r²SCAN+U (U = 1.7 eV on Mn)", "starting_structure": "a guess, made by putting other elements into another crystal's structure, with its cell estimated from like compounds, by learned potentials and a fit to DFT's volumes"}, "ground_state": {"method": "r²SCAN+U", "program": "dft", "energy_above_hull_meV_per_atom": 0, "magnetic_order": "ferromagnetic", "kind_of_order_is_decided_in_this_method": false}, "notes_on_the_results": {"notes": ["The remaining notes are on the crystal's structure and ground state.", "The magnetic order is undecided, since the lowest states are too close to rank with confidence.", "The gap depends on the order: in r²SCAN+U and on the same k-points, another state, with opposed spins and no net moment, has a gap that is 0.19 eV wider."], "on_the_method": {"known_error": "We have no test on magnets or on bands as narrow as its electrons' and holes', whose masses depend strongly on the functional and the U, and whose real carriers often hop as small polarons."}}, "run_times": {"this_property": ["r²SCAN+U single point with band energies (8 atoms, 350 k-points, bands at 72 k-points, spin-polarised): 71 s on 4 vCPUs (Intel Xeon).", "r²SCAN+U single point with band energies, 4 runs (8 atoms, 350 k-points, spin-polarised): from 19 s (bands at 257 k-points) to 38 s (bands at 287 k-points) on 16 vCPUs (Intel Xeon), summing to 1.9 min.", "BoltzTraP2, band interpolation and Boltzmann transport (8 atoms, 8 bands, 584 irreducible k-points): 10 s on 4 vCPUs (Intel Xeon).", "Together these used 35 vCPU-minutes."]}}